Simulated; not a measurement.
{"formula": "MoPt2Ge2Si", "space_group": "Pmc2_1", "property": "orbital make-up of the electronic states", "method": {"name": "r²SCAN, with Löwdin's projections of the states", "program": "our DFT code", "known_error": "In our tests on 61 crystals, our DFT code and VASP agreed within 0.05 eV on a centre and 1 point on a share nine times in ten, but another choice of orbitals often changes a share by 10 to 60% of itself, and typically moves a centre by 0.1 eV, or by 0.3 for an early metal's d and 0.7 for a metal's p."}, "notes": ["Our DFT code projects the states on free atoms' orbitals, made orthogonal by Löwdin's method, and our own script averages over energy, so counts and shares are approximate.", "A shell's centre is the mean energy of the middle 80% of its filled states, over all its element's atoms, and its marks are the means around their 10% and 90% points. Its count includes its share of the bonds, so a formally empty shell has one too.", "Energies are from the Fermi level, and states are counted down to −12 eV, or −17 for Mo 4d, Ge 4s, Ge 4p and Si 3p. A shell may have gaps between its marks, so its centre is a mean and needn't be a level. Weight in a distant band can pull a mark far out, and the centre too.", "Densities of states are of both spins, and are converged to about 5%, except beside narrow peaks and in dips. Those at the Fermi level are averaged over about 0.1 eV, so beside a steep edge they take in its tail.", "The rest of the states lies in shells that aren't named, such as most elements' outer s, or in no orbital, as between the atoms. Most metals' empty p shells aren't projected on, so their neighbours' counts and shares take in part of that weight.", "These states are calculated without spin–orbit coupling, which would split Pt 5d."], "values": {"filled_shells": {"Mo 4d": {"electrons_per_atom": 5.6, "centre_eV": -2.88, "lower_mark_eV": -6.8, "upper_mark_eV": -1.0}, "Pt 5d": {"electrons_per_atom": 8.9, "centre_eV": -4.37, "lower_mark_eV": -6.8, "upper_mark_eV": -2.1}, "Ge 4s": {"electrons_per_atom": 1.4, "centre_eV": -9.49, "lower_mark_eV": -12.0, "upper_mark_eV": -3.4}, "Ge 4p": {"electrons_per_atom": 2.7, "centre_eV": -4.46, "lower_mark_eV": -8.5, "upper_mark_eV": -1.3}, "Si 3p": {"electrons_per_atom": 2.6, "centre_eV": -4.42, "lower_mark_eV": -7.8, "upper_mark_eV": -1.6}}, "states_at_the_fermi_level_per_eV_per_atom": 0.21, "mean_states_per_eV_per_atom_in_ranges_from_the_fermi_level": {"−1.5 to 0 eV": 0.35, "−0.3 to 0 eV": 0.19, "0 to 0.3 eV": 0.25, "0 to 1.5 eV": 0.38}, "shares_at_the_fermi_level_percent": {"Mo 4d": 38, "Pt 5d": 23, "Ge 4p": 20, "Si 3p": 7, "Ge 4s": 6, "the rest": 6}, "states_at_the_fermi_level_per_eV_per_atom_of_its_element": {"Mo 4d": 0.48, "Pt 5d": 0.14, "Ge 4s": 0.041, "Ge 4p": 0.13, "Si 3p": 0.084}}, "structure": {"cell": {"a": 3.544, "b": 9.417, "c": 5.591}, "sites": [["Mo", "2a", 0, 0.1015, 0], ["Pt", "2a", 0, 0.2047, 0.4952], ["Pt", "2b", 0.5, 0.4628, 0.4972], ["Ge", "2a", 0, 0.3775, 0.1665], ["Ge", "2b", 0.5, 0.2745, 0.8125], ["Si", "2b", 0.5, 0.0626, 0.326]], "relaxed_in": "r²SCAN", "starting_structure": "a calculated one from the Open Quantum Materials Database"}, "ground_state": {"method": "r²SCAN", "program": "our DFT code", "energy_above_hull_meV_per_atom": 1, "magnetic_order": "none"}, "notes_on_the_results": {"notes": ["Within 1.5 eV of the Fermi level the density of states, per eV and atom and averaged over about 0.1 eV, is highest (0.68) at the lower end of that range. Within 1.5 eV of the Fermi level it is lowest (0.19) at −0.30 eV."]}, "run_times": {"this_property": ["Our DFT code, r²SCAN single point with density of states (12 atoms, 280 k-points, 1,596-point k-mesh for the density of states): 54 s on 16 vCPUs (AMD EPYC)."]}}